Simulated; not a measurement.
{"formula": "Y6P2NS3", "space_group": "C2/m", "property": "electric field gradients and quadrupole couplings", "method": {"name": "r²SCAN", "program": "dft", "known_error": "In our tests on 74 crystals, 83 quadrupole couplings of various elements lay typically 10% from the measured ones, and within 25% four times in five, though small ones can be far off."}, "notes": ["The gradients are for atoms at rest. Vzz is the tensor's principal value of largest size. A coupling is the size of eQVzz/h, for the isotope's tabulated quadrupole moment Q (Stone, IAEA, INDC(NDS)-0833, 2021). A site's number counts its element's sites in the structure's order."], "caution": "Some of these results are doubtful; see the notes after them.", "structure": {"cell": {"a": 16.998, "b": 3.852, "c": 7.83, "beta": 103.95}, "sites": [["Y", "4i", 0.1497, 0, 0.0774], ["Y", "4i", 0.1666, 0, 0.579], ["Y", "4i", 0.4994, 0, 0.783], ["P", "4i", 0.3348, 0, 0.6698], ["N", "2a", 0, 0, 0], ["S", "2c", 0, 0, 0.5], ["S", "4i", 0.332, 0, 0.1646]], "relaxed_in": "r²SCAN", "starting_structure": "a calculated one from the Alexandria database"}, "values": {"sites": {"Y1": {"Vzz_1e21_V_per_m2": 3.36, "asymmetry": 0.48}, "Y2": {"Vzz_1e21_V_per_m2": 0.44, "asymmetry": 0.48}, "Y3": {"Vzz_1e21_V_per_m2": -4.37, "asymmetry": 0.16}, "P": {"Vzz_1e21_V_per_m2": -0.47, "asymmetry": 0.33}, "N": {"Vzz_1e21_V_per_m2": -1.24, "asymmetry": 0.22, "Vzz_axis": "at 13° to its shortest bond (to Y)", "isotope": "14N", "quadrupole_coupling_size_MHz": 0.613, "highest_NQR_line_MHz": 0.493}, "S1": {"Vzz_1e21_V_per_m2": 2.12, "asymmetry": 0.95, "isotope": "33S", "quadrupole_coupling_size_MHz": 3.55, "highest_NQR_line_MHz": 2.03}, "S2": {"Vzz_1e21_V_per_m2": 1.01, "asymmetry": 0.73, "isotope": "33S", "quadrupole_coupling_size_MHz": 1.69, "highest_NQR_line_MHz": 0.917}}}, "ground_state": {"method": "r²SCAN", "program": "dft", "energy_above_hull_meV_per_atom": 55, "magnetic_order": "none"}, "notes_on_the_results": {"notes": ["By Löwdin's projections, N's p orbital along the axis of Vzz holds 1.44 electrons, and the two across it 1.40 each on average. These counts move charge from anions to cations, so they compare only between sites with like neighbours, and to about 0.03 electron. In our tests an imbalance of under 0.2 electron followed the gradient poorly.", "At Y1, Y2, Y3, P, S1 and S2, a coarser mesh of k-points may change the gradient by up to a quarter, or by 0.04 × 10²¹ V/m² where it is small.", "Where the asymmetry is near 1, Vzz's sign and axis say little."]}, "run_times": {"this_property": ["r²SCAN single point with electric field gradients, 2 runs (12 atoms): 13 s (405 k-points) and 21 s (864 k-points) on 16 vCPUs (AMD EPYC).", "r²SCAN single point (12 atoms, 405 k-points): 15 s on 16 vCPUs (AMD EPYC).", "Together these used 13 vCPU-minutes."]}}